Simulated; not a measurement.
{"formula": "Zr3Co2Au3", "space_group": "P-62m", "property": "Bader charges", "method": {"name": "r²SCAN, with Bader's analysis of the density", "program": "our DFT code", "known_error": "In our tests on over 100 crystals, our DFT code's and VASP's mean charges of an element differed by 0.01 e in the median, and by about 0.3 e at most, in perchlorates, where our DFT code's match a calculation with all the electrons."}, "notes": ["A Bader charge is not an oxidation state: in a salt it's usually smaller, and in an alloy it also counts how the atoms share the space.", "Our own script averages the atoms' charges, and gives any maximum of the density on a bond between two like atoms of a non-metal or metalloid to those atoms.", "Electrons between the atoms, as in an electride, count as an atom's unless the density has a maximum there.", "The values leave out spin–orbit coupling.", "The remaining notes are on the crystal's structure and ground state.", "r²SCAN puts the magnetic metals Cr, Fe and Co too low in energy beside many of their compounds, so one that has been made can seem unstable, most of all where that element is among its competing phases.", "r²SCAN can give a metal moments that are too large, or that the real one lacks, and can choose the wrong order."], "structure": {"cell": {"a": 7.027, "c": 3.236}, "sites": [["Zr", "3f", 0.4175, 0, 0], ["Co", "2d", "1/3", "2/3", 0.5], ["Au", "3g", 0.7656, 0, 0.5]], "relaxed_in": "r²SCAN", "starting_structure": "a guess, made by putting other elements into a known structure and scaling its cell"}, "values": {"mean_charges_e": {"Zr": 1.62, "Co": -0.95, "Au": -0.99}, "mean_basin_volumes_Å3": {"Zr": 13.4, "Co": 15.6, "Au": 22.3}}, "ground_state": {"method": "r²SCAN", "program": "our DFT code", "energy_above_hull_meV_per_atom": 22, "magnetic_order": "antiferromagnetic"}, "run_times": {"this_property": ["Our DFT code, r²SCAN single point with Bader charges (8 atoms, 735 k-points, spin-polarised): 48 s on 16 vCPUs (AMD EPYC)."]}}